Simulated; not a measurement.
{"formula": "BaTm2CuO5", "space_group": "Pnma", "property": "relaxed structure and ground state", "method": {"name": "RPBE", "program": "our DFT code", "in_general": "The crystal is relaxed with density functional theory in our DFT code, a plane-wave PAW code, using RPBE, a GGA functional, with spin. DFT starts from a learned potential's guess (PET-MAD or PET-OMat) where that lies near the starting structure, and from the starting structure too where the guess goes far. A few collinear magnetic orders are tried wherever a moment survives, and the relaxation keeps the starting symmetry unless such an order lowers it. All this is at 0 K, for perfectly ordered crystals, without zero-point energy, spin–orbit coupling, a Hubbard U or long-range dispersion forces.", "caveats": ["Tm's empty 4f level may really lie below the conduction band, and narrow the gap.", "Holding 4f in the core can leave false steps in formation energy against La and Lu, which keep it in the valence. We haven't measured them in RPBE. A frozen 4f shell overstates the lanthanides' contraction. In our r²SCAN tests against measured cells, insulators' volumes were typically 2% too large with Pr or Nd and 1 to 2% too small with Dy to Tm, against 0.5% too large with Y, La or Lu.", "Our PAW files hold the 4f electrons of Tm in the core, as those of a trivalent ion, so its 4f moments and levels are left out unless a method treats that shell by name."]}, "notes": ["Tm is calculated as trivalent, with its 4f electrons held in the core, so their moment and levels are left out. Its PAW file is pslibrary's, regenerated by Quantum ESPRESSO 7.5's atomic code with an added f projector that was set by agreement with VASP.", "Holding 4f in the core can leave false steps in formation energy against La and Lu, which keep it in the valence. We haven't measured them in RPBE. A frozen 4f shell overstates the lanthanides' contraction. In our r²SCAN tests against measured cells, insulators' volumes were typically 2% too large with Pr or Nd and 1 to 2% too small with Dy to Tm, against 0.5% too large with Y, La or Lu. Tm's empty 4f level may really lie below the conduction band, and narrow the gap."], "structure": {"cell": {"a": 12.217, "b": 5.694, "c": 7.251}, "sites": [["Ba", "4c", 0.0959, 0.25, 0.0668], ["Tm", "4c", 0.2141, 0.25, 0.612], ["Tm", "4c", 0.4267, 0.25, 0.8967], ["Cu", "4c", 0.3387, 0.25, 0.2788], ["O", "4c", 0.4007, 0.25, 0.589], ["O", "8d", 0.0694, 0.5032, 0.6562], ["O", "8d", 0.2287, 0.0022, 0.3572]], "relaxed_in": "RPBE", "starting_structure": "a calculated one from the Materials Project", "before_relaxation": {"space_group": "Pnma", "cell": {"a": 12.129, "b": 5.649, "c": 7.139}, "sites": [["Ba", "4c", 0.0961, 0.25, 0.0691], ["Tm", "4c", 0.213, 0.25, 0.6134], ["Tm", "4c", 0.4261, 0.25, 0.8972], ["Cu", "4c", 0.3392, 0.25, 0.2818], ["O", "4c", 0.3989, 0.25, 0.5869], ["O", "8d", 0.0682, 0.5034, 0.6592], ["O", "8d", 0.2277, 0.0021, 0.3574]]}}, "values": {"volume_Å3_per_atom": 14.01, "density_g_per_cm3": 8.15, "formation_energy_eV_per_atom": -2.547, "band_gap_eV": 0.87, "least_direct_gap_eV": 0.88, "magnetic_order_without_4f_moments": "antiferromagnetic", "net_spin_moment_without_4f_moments_μB_per_formula_unit": 0.0, "largest_atomic_spin_moment_without_4f_moments_μB": 0.54}, "notes_on_the_results": {"notes": ["Relaxed BaTm₂CuO₅: space group Pnma, 36 atoms in the primitive cell, 14.01 Å³ per atom, 8.15 g/cm³", "Neighbours: Ba has 11 O at 2.64 to 3.32 Å and 2 Cu at 3.34 Å. Tm1 has 7 O at 2.29 to 2.39 Å. Tm2 has 7 O at 2.25 to 2.40 Å and 1 Cu at 2.97 Å. Cu has 5 O (2 at 2.01, 2 at 2.03 and 1 at 2.37 Å) and 2 Tm at 2.86 and 2.97 Å [CuO₅ square pyramid]. O1 has 2 Tm at 2.25 and 2.29 Å, 1 Cu at 2.37 Å and 3 Ba (1 at 2.64 and 2 at 2.85 Å). O2 and O3 have 1 Cu at 2.01 to 2.03 Å, 3 Tm at 2.29 to 2.40 Å and 2 Ba at 2.99 to 3.32 Å. The shortest Tm–Tm distance is 3.32 Å, Ba–Tm 3.60 Å and Ba–Ba 3.81 Å.", "Formation energy: −2.547 eV per atom, from bcc Ba (space group Im-3m), hcp Tm (space group P6_3/mmc), fcc Cu (space group Fm-3m) and O₂ molecules.", "Magnetism: antiferromagnetic, with no net moment. Spins are opposed in half of the Cu–Cu pairs at 5.09 Å and in all at 5.69 Å. The spins form alternating (011) layers, 4.5 Å apart. The moments within atomic spheres, whose radii are about 0.4 of each atom's shortest bond and so grow with it, are Cu ±0.54, O2 ±0.09, O3 ±0.09 μB. Tm's 4f moment is left out, since its 4f electrons are held in the core.", "This is the lowest state found from 14 collinear starts. On the structure relaxed from parallel spins, rougher runs with fewer k-points give the states these energies in meV per Cu, by the share of Cu–Cu pairs that are opposed: this order (half at 5.09 Å, half at 5.83 Å, none at 6.12 Å and all at 7.25 Å), −18.8; half at 5.09 Å, half at 5.83 Å, none at 6.12 Å and none at 7.25 Å, −18.8; half at 5.09 Å, half at 5.83 Å, half at 6.12 Å and all at 7.25 Å, −14.4; half at 5.09 Å, half at 5.83 Å, half at 6.12 Å and none at 7.25 Å, −14.3; all at 5.09 Å, none at 5.83 Å, all at 6.12 Å and none at 7.25 Å, −10.0; parallel, 0. With the full k-points, and relaxed only where that promised a gain, this state lies 19.3 meV per Cu below parallel spins. Relaxing this order promised next to no gain, so its structure is the one to which the parallel start relaxed. The list leaves out further states, from −12.8 up.", "Band gap (RPBE): 0.87 eV, indirect. The least direct gap is 0.88 eV. That is in the zone of the magnetic cell, which is twice as large as the crystal's primitive cell and folds its bands."]}, "run_times": {"this_calculation": ["The learned potential PET-OMat, first guess at the structure, which DFT may not use (36 atoms): 10 s on 4 vCPUs (AMD EPYC).", "Our DFT code, RPBE single point, 9 runs (36 atoms): from 15 s (24 k-points, light settings) to 79 s (24 k-points, spin-polarised) on 4 vCPUs (AMD EPYC), summing to 7.2 min.", "Our DFT code, RPBE single point, 14 runs (spin-polarised): from 12 s (36 atoms, 24 k-points, light settings) to 2.5 min (72 atoms, 48 k-points) on 16 vCPUs, summing to 10 min.", "Our DFT code, RPBE relaxation (36 atoms, 48 k-points, spin-polarised, 10 steps): 3.0 min on 16 vCPUs (AMD EPYC).", "Our DFT code, RPBE single point with band energies, 3 runs (72 atoms, 48 k-points, spin-polarised): from 89 s (bands at 10 k-points) to 4.8 min (bands at 48 k-points) on 16 vCPUs (AMD EPYC), summing to 11 min.", "Together these used 6.9 vCPU-hours."]}}